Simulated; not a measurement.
{"formula": "Ca5(PO4)3Br", "space_group": "P6_3/m", "property": "effective masses", "method": {"name": "r²SCAN without spin–orbit coupling or phonons, as the bare bands' conductivity masses, averaged over each edge's carriers at 300 K", "program": "The DFT code and BoltzTraP2 26.3.1", "known_error": "In our tests against HSE06 with spin–orbit coupling, r²SCAN's mean masses were 8% off for the electrons of 12 semiconductors and 13% off for the holes of nine, which were mostly too light."}, "notes": ["A carrier's mass is the harmonic mean over directions.", "The distance to the next band is the least at one k-point, among the states within 0.1 eV of the edge.", "Values are capped at 50 mₑ. A heavier mass is only rough, and the interpolation's noise can make it far too light.", "The remaining notes are on the crystal's structure and ground state.", "The gap in r²SCAN is typically 20 to 30% too narrow, by our tests."], "structure": {"cell": {"a": 9.811, "c": 6.688}, "sites": [["Ca", "4f", "1/3", "2/3", 0.0055], ["Ca", "6h", 0.2706, 0.0207, 0.25], ["P", "6h", 0.4147, 0.3806, 0.25], ["O", "6h", 0.1422, 0.6404, 0.25], ["O", "6h", 0.5368, 0.1343, 0.25], ["O", "12i", 0.0852, 0.3583, 0.5642], ["Br", "2b", 0, 0, 0]], "relaxed_in": "r²SCAN", "starting_structure": "a calculated one from the Materials Cloud three-dimensional crystals database, as copied in the data set Massive Atomic Diversity"}, "values": {"electron_mass_mₑ": 0.52, "electron_masses_by_direction_mₑ": {"in the ab plane": 0.55, "along c": 0.47}, "electron_density_of_states_mass_mₑ": 0.5, "effective_density_of_conduction_states_at_300_K_per_cm3": 9e+18, "conduction_bottom_at": "Γ", "distance_to_the_next_conduction_band_eV": 0.15, "hole_mass_mₑ": 0.82, "hole_masses_by_direction_mₑ": {"in the ab plane": "over 50", "along c": 0.27}, "hole_density_of_states_mass_mₑ": 4.8, "effective_density_of_valence_states_at_300_K_per_cm3": 2.7e+20, "valence_top_at": "K", "distance_to_the_next_valence_band_eV": 0.34}, "ground_state": {"method": "r²SCAN", "program": "dft", "energy_above_hull_meV_per_atom": 0, "magnetic_order": "none"}, "notes_on_the_results": {"notes": ["The valence band comes within 0.02 eV of its top at Γ too.", "Holes, whose edge lies at K: 1000 mₑ in the ab plane and 0.27 along c, with a harmonic mean of 0.82. Their band comes within 0.02 eV of that edge at Γ, where the gap counts as direct. Their density-of-states mass, with all bands and valleys, is 4.82 mₑ. At the edge's own wavevector, the next band lies 0.45 eV lower. Among the states within 0.1 eV of the edge, that vertical distance falls to about 0.34 eV."]}, "run_times": {"this_property": ["r²SCAN single point with band energies, 6 runs (42 atoms, 36 k-points): from 17 s (bands at 20 k-points) to 88 s (bands at 320 k-points) on 16 vCPUs (AMD EPYC), summing to 5.0 min.", "BoltzTraP2, band interpolation and Boltzmann transport (42 atoms, 6 bands, 546 irreducible k-points): 10 s on 4 vCPUs (AMD EPYC).", "Together these used 80 vCPU-minutes."]}}